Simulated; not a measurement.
{"formula": "ScRh4ZnAl2", "space_group": "P4/mmm", "property": "orbital make-up of the electronic states", "method": {"name": "r²SCAN, with Löwdin's projections of the states", "program": "our DFT code", "known_error": "In our tests on 61 crystals, our DFT code and VASP agreed within 0.05 eV on a centre and 1 point on a share nine times in ten, but another choice of orbitals often changes a share by 10 to 60% of itself, and typically moves a centre by 0.1 eV, or by 0.3 for an early metal's d and 0.7 for a metal's p."}, "notes": ["Our DFT code projects the states on free atoms' orbitals, made orthogonal by Löwdin's method, and our own script averages over energy, so counts and shares are approximate.", "A shell's centre is the mean energy of the middle 80% of its filled states, over all its element's atoms, and its marks are the means around their 10% and 90% points. Its count includes its share of the bonds, so a formally empty shell has one too.", "In our tests against measurement (in arXiv:1505.05245 and arXiv:2007.11150), r²SCAN put the d states of Zn and Cd 1.6 to 3.2 eV too high.", "Energies are from the Fermi level, and states are counted down to −12 eV, or −17 for Sc 3d, Zn 3d and Al 3p. A shell may have gaps between its marks, so its centre is a mean and needn't be a level. Weight in a distant band can pull a mark far out, and the centre too.", "Densities of states are of both spins, and are converged to about 5%, except beside narrow peaks and in dips. Those at the Fermi level are averaged over about 0.1 eV, so beside a steep edge they take in its tail.", "The rest of the states lies in shells that aren't named, such as most elements' outer s, or in no orbital, as between the atoms. Most metals' empty p shells aren't projected on, so their neighbours' counts and shares take in part of that weight.", "The d shell of Sc is wide enough to take in part of the neighbours' states, so its weight in the filled states and at the Fermi level can be too high."], "values": {"filled_shells": {"Sc 3d": {"electrons_per_atom": 1.8, "centre_eV": -2.97, "lower_mark_eV": -5.5, "upper_mark_eV": -0.9}, "Rh 4d": {"electrons_per_atom": 8.5, "centre_eV": -2.71, "lower_mark_eV": -4.8, "upper_mark_eV": -1.2}, "Zn 3d": {"electrons_per_atom": 10.0, "centre_eV": -7.14, "lower_mark_eV": -7.4, "upper_mark_eV": -6.0}, "Al 3p": {"electrons_per_atom": 2.2, "centre_eV": -3.65, "lower_mark_eV": -6.4, "upper_mark_eV": -1.0}}, "states_at_the_fermi_level_per_eV_per_atom": 0.18, "mean_states_per_eV_per_atom_in_ranges_from_the_fermi_level": {"−1.5 to 0 eV": 0.63, "−0.3 to 0 eV": 0.22, "0 to 0.3 eV": 0.13, "0 to 1.5 eV": 0.34}, "shares_at_the_fermi_level_percent": {"Rh 4d": 62, "Al 3p": 15, "Sc 3d": 8, "Zn 3d": 1, "the rest": 14}, "states_at_the_fermi_level_per_eV_per_atom_of_its_element": {"Sc 3d": 0.11, "Rh 4d": 0.22, "Zn 3d": 0.012, "Al 3p": 0.1}}, "structure": {"cell": {"a": 4.284, "c": 6.088}, "sites": [["Sc", "1a", 0, 0, 0], ["Rh", "4i", 0, 0.5, 0.2585], ["Zn", "1d", 0.5, 0.5, 0.5], ["Al", "1b", 0, 0, 0.5], ["Al", "1c", 0.5, 0.5, 0]], "relaxed_in": "r²SCAN", "starting_structure": "a calculated one from the Open Quantum Materials Database"}, "ground_state": {"method": "r²SCAN", "program": "our DFT code", "energy_above_hull_meV_per_atom": 0, "magnetic_order": "none"}, "notes_on_the_results": {"notes": ["Within 1.5 eV of the Fermi level the density of states, per eV and atom and averaged over about 0.1 eV, is highest (1.44) at the lower end of that range. Within 1.5 eV of the Fermi level it is lowest (0.13) at +0.15 eV."]}, "run_times": {"this_property": ["Our DFT code, r²SCAN single point with density of states (8 atoms, 384 k-points, 2,475-point k-mesh for the density of states): 30 s on 4 vCPUs (AMD EPYC)."]}}